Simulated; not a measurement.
{"formula": "MgZn3Se4", "space_group": "I-42m", "property": "point defect", "of": {"defect": "Zn on Mg's site"}, "method": {"name": "r²SCAN supercell at one k-point, searched from several starting structures in PBEsol, corrected for its size, and set against HSE06's band edges", "program": "VASP 6.6.1, with our DFT code for the band edges and the permittivity, and pydefect 0.10.1 for the correction", "known_error": "This sort of defect wasn't checked systematically, but donors' levels deeper than 0.1 eV were 0.4 eV from measured ones on average, and anion vacancies' 0.6 eV; formation energies were 0.5 eV off for Schottky and Frenkel pairs, nearly all in halides, and a like calculation of neutral oxygen vacancies was 0.8 eV off."}, "notes": ["An electron that might trap itself beside it wasn't sought. Only the nearest neighbours are listed, so longer bonds may be left out. HSE06 often makes so wide a gap too narrow, by a few tenths of an eV or, in the widest, by over 2 eV, so levels may lie further from one edge or both than is given, and one just inside the true gap may be missed. The edges' error also passes into the formation energies of charged states, and of those with a shallow or localised carrier.", "The remaining notes are on the crystal's structure and ground state.", "The gap in r²SCAN is typically 20 to 30% too narrow, by our tests."], "structure": {"cell": {"a": 5.739, "c": 11.464}, "sites": [["Mg", "2a", 0, 0, 0], ["Zn", "2b", 0, 0, 0.5], ["Zn", "4d", 0, 0.5, 0.25], ["Se", "8i", 0.2422, 0.2422, 0.3718]], "relaxed_in": "r²SCAN", "starting_structure": "a calculated one from the Alexandria database"}, "values": {"host_band_gap_eV": 2.68, "stable_charges": [0], "transition_levels": [], "formation_energy_with_fermi_level_at_valence_band_top_eV": {"+2": 0.78, "0": -0.03}, "formation_energy_with_fermi_level_in_mid_gap_eV": -0.03, "growth_for_these_energies": {"favours_the_defect": "most", "chemical_potentials_from_elements_at_0_K_eV": {"Zn": 0.0, "Mg": -1.24}, "in_equilibrium_with": ["the phases into which the crystal would decompose, in its place", "solid ZnSe from the Materials Project"]}}, "ground_state": {"method": "r²SCAN", "program": "our DFT code", "energy_above_hull_meV_per_atom": 11, "magnetic_order": "none"}, "notes_on_the_results": {"notes": ["Charges from +2 to −2 were calculated, in a supercell of 48 atoms whose images lie 10.7 Å apart. There, at one mean-value k-point, away from Γ, VASP relaxed 15 defect structures with PBEsol, and then, with r²SCAN, the best at each charge that the defect held. A relaxation stops, often at its first step in the second functional, once it is predicted to gain under 4 meV more in the first or 8 meV in the second, and that gain is counted. One that runs out of steps may have up to 50 meV left. The size correction (after Kumagai and Oba) uses a static permittivity of 8.7.", "Aligned by the mean electrostatic potential, HSE06's valence-band top lies 0.34 eV below r²SCAN's, and its conduction-band bottom 0.16 eV above r²SCAN's, whose gap is 2.18 eV with the supercell's settings. Unless it is said below, a deep level stays put while those edges move, so its depth changes by that edge's shift.", "The defect is neutral at every Fermi level, with no level in the gap. No positive state was found to be stable in the gap (though the crossing (+2/0) lies only 0.41 eV inside the valence band).", "At a charge of 0, it has 4 Se at 2.48 Å, where Mg had 4 Se at 2.56 Å.", "These energies put the crystal 11 meV per atom above its competing phases of other formulas, which is within the functional's error, so it is taken as level with them, which narrows the chemical potentials' range or fixes them.", "When neutral it costs about nothing, so it mixes freely with the host."]}, "run_times": {"this_property": ["Our DFT code, r²SCAN single point (8 atoms, 75 k-points): 8 s on 4 vCPUs (Intel Xeon 6975P-C).", "Our DFT code, HSE06 single point with band energies (8 atoms, 75 k-points, bands at 1 k-point): 45 s on 16 vCPUs (Intel Xeon).", "Our DFT code, r²SCAN single point with band energies (8 atoms, 5×5×5 k-mesh, bands at 4 k-points): 6 s on 4 vCPUs (Intel Xeon 6975P-C).", "Our DFT code, r²SCAN DFPT Γ-point phonons, permittivity and Born charges with their ground state (8 atoms, 75 k-points, further k-points of its own for the field's response): 2.3 min on 4 vCPUs (Intel Xeon Platinum 8488C).", "pydefect, finite-size charge corrections, 14 runs: 2 to 3 s each on 4 vCPUs, summing to 30 s.", "Its runs, timed or not, include those on the perfect crystal, and any on an element, but not those behind its hull of competing phases."]}}